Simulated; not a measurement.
{"formula": "SrAgScSe3", "space_group": "Pnma", "property": "electric field gradients and quadrupole couplings", "method": {"name": "r²SCAN", "program": "dft", "known_error": "In our tests on 74 crystals, 83 quadrupole couplings of various elements lay typically 10% from the measured ones, and within 25% four times in five, though small ones can be far off."}, "notes": ["The gradients are for atoms at rest. Vzz is the tensor's principal value of largest size. A coupling is the size of eQVzz/h, for the isotope's tabulated quadrupole moment Q (Stone, IAEA, INDC(NDS)-0833, 2021). A site's number counts its element's sites in the structure's order.", "The remaining notes are on the crystal's structure and ground state.", "r²SCAN puts Cu's and Ag's filled d levels too high, so such a compound's gap is typically 0.6 to 1.1 eV too narrow, and can close."], "structure": {"cell": {"a": 13.66, "b": 4.068, "c": 10.499}, "sites": [["Ag", "4c", 0.0043, 0.25, 0.0917], ["Sr", "4c", 0.2692, 0.25, 0.5481], ["Sc", "4c", 0.4857, 0.25, 0.8328], ["Se", "4c", 0.1181, 0.25, 0.8651], ["Se", "4c", 0.1427, 0.25, 0.2622], ["Se", "4c", 0.4017, 0.25, 0.0657]], "relaxed_in": "r²SCAN", "starting_structure": "a calculated one from the Open Quantum Materials Database"}, "values": {"sites": {"Ag": {"Vzz_1e21_V_per_m2": 2.59, "asymmetry": 0.32}, "Sr": {"Vzz_1e21_V_per_m2": 2.45, "asymmetry": 0.3, "isotope": "87Sr", "quadrupole_coupling_size_MHz": 18.1, "highest_NQR_line_MHz": 2.99}, "Sc": {"Vzz_1e21_V_per_m2": -1.39, "asymmetry": 0.56, "Vzz_axis": "towards a neighbouring Se", "isotope": "45Sc", "quadrupole_coupling_size_MHz": 7.41, "highest_NQR_line_MHz": 1.54}, "Se1": {"Vzz_1e21_V_per_m2": 13.2, "asymmetry": 0.27}, "Se2": {"Vzz_1e21_V_per_m2": 9.07, "asymmetry": 0.5}, "Se3": {"Vzz_1e21_V_per_m2": -3.55, "asymmetry": 0.68}}}, "ground_state": {"method": "r²SCAN", "program": "dft", "energy_above_hull_meV_per_atom": 16, "magnetic_order": "none"}, "run_times": {"this_property": ["r²SCAN single point with electric field gradients (24 atoms, 72 k-points): 20 s on 16 vCPUs (Intel Xeon)."]}}